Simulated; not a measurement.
{"property": "adsorption energy", "adsorbate": "MoO2Cl2", "adsorbate_name": "dichlorodioxomolybdenum", "adsorbate_formula": "Cl2MoO2", "surface": "Ru(0001), with a full layer of H in fcc hollows", "series": ["Adsorption of compounds of Mo on Ru(0001), with a full layer of H in fcc hollows, changing the ligands", "Adsorption of MoO2Cl2 on Ru(0001), changing how the surface is ended"], "definition": "The energy of the slab with one adsorbate, less those of the relaxed clean slab and the free adsorbate, so that a negative one means binding. It has no zero-point, thermal or spin–orbit term.", "method": "Plane-wave PAW DFT, with a dipole correction and Gaussian smearing of 0.2 eV, extrapolated to none. r²SCAN+rVV10 relaxed the slabs at a cutoff of 570 eV with a shifted 2×2 mesh, and their energies are single points with a shifted 3×3 mesh. rev-vdW-DF2 and vdW-DF2 each relaxed the lowest structure and its references again, with no search of its own (so a looser form may be lower in it) and with the slab scaled to its own lattice, at 510 eV (570 for vdW-DF2). The free adsorbate is in a box, at Γ with 0.01 eV of smearing. The DFT code's cutoffs are the middle of a smooth edge, and its single points have its search for lower electronic states. The slab's runs have no spin, and that with the adsorbate was tested for a magnetic state.", "slab": "The slab was cut from the bulk crystal, with 4 atomic layers. The lowest 2 are held at the bulk's places. Its cell has 64 Ru and 16 H, and one adsorbate on one side, which is 0.99 per nm².", "search": "The learned potential PET-MAD with D3 and another learned potential proposed poses from 208 starts and 48 further moves. DFT took a few steps in 10 trials, and went on to relax 5. The search was for the whole molecule, and didn't look for its reactions, whose products may lie much lower. Starts were put in contact, so a barrier may lie between the gas and a structure here.", "known_errors": "This sort of face wasn't checked against measurements. On others r²SCAN+rVV10 mostly bound small adsorbates too strongly, with mean errors of 23% for atoms, radicals and CO on bare metals, 31% for other molecules there and 41% on bare conducting compounds. Against the RPA on its own structures, on Cu, Ru, Mo and TiN, r²SCAN+rVV10 bound molecules more strongly by 0.42 eV on average (44%, in 38 cases), and atoms and radicals by 0.45 eV (12%, in 17). rev-vdW-DF2 did so by 21% and 13%. In 70 random cases, two searches that were at least as thorough as this one differed by over 0.05 eV in five (by up to 1.2 eV, or about 50%), and in a sixth only one of them found a minimum with the molecule whole. So a lower structure is missed in a few per cent or more. In 25 cases, 1.3 to 2 times the area moved the energy by 0.02 eV on average (1%), and 0.19 at most. On ten metallic faces two more held layers moved CO's and O's energies by 0.06 eV on average (2%), and by 0.13 at most.", "adsorption_energy_eV": {"r²SCAN+rVV10": -0.48, "rev-vdW-DF2": -0.38, "vdW-DF2": -0.39}, "agreement": "The 3 functionals agree on the sign. They span 0.10 eV, or 21% of r²SCAN+rVV10's value.", "in_r²SCAN+rVV10": {"geometry": {"about": "A bond here is a distance within 0.4 Å of the sum of two covalent radii, or 0.3 Å with H.", "binding": "No atom of it is within bonding distance of the surface, and it has no ordinary hydrogen bond.", "pair_that_comes_nearest_to_a_bond_ang": {"adsorbate O to surface Ru": 3.33}, "height_of_its_lowest_O_over_the_outermost_Ru_ang": 3.32, "its_most_changed_bonds_free_and_adsorbed_ang": {"Mo–O": [[1.675, 1.681], [1.675, 1.675]], "Mo–Cl": [[2.249, 2.251], [2.249, 2.251]]}, "largest_move_in_the_slab_but_for_H_ang": {"Ru": 0.0}, "shortest_distance_to_its_periodic_images_ang": 7.05}, "parts_of_the_energy_eV": {"straining_the_slab": 0.0, "straining_the_adsorbate": 0.0, "joining_the_two_in_those_shapes": -0.48}, "rVV10's_term_within_the_whole_eV": -0.36, "bader_charges_e": {"net_on_the_adsorbate's_atoms": -0.05}, "dipole_of_the_free_adsorbate_debye": 1.22, "work_function_clean_and_covered_eV": [5.08, 5.24], "d_band_centre_of_the_clean_site_from_the_fermi_level_eV": {"Ru": -1.82}, "vibrations": {"about": "Harmonic and unscaled. The slab is fixed. Modes against the surface are rough, and those under 100 cm⁻¹ aren't listed.", "free_per_cm": [1036, 1007, 458, 440, 344, 240, 207, 177, 117], "adsorbed_per_cm": [1027, 991, 451, 427, 341, 241, 207, 170, 114], "change_of_zero_point_energy_on_adsorption_eV": 0.01}, "other_relaxed_structures": [{"binding": "1 of its O is bonded to 1 Ru of the surface; its Mo is bonded to 1 H of the surface. Within the slab 2 Ru–H bonds opened.", "closest_bonds": ["adsorbate O (which had bonds to 1 Mo) to surface Ru (which had 3 H among its neighbours), 2.17 Å", "adsorbate Mo (which had bonds to 2 Cl and 2 O) to surface H (which had bonds to 3 Ru), 1.99 Å"], "energy_from_the_same_zero_eV": -0.01}], "structure": {"about": "In Å, from the slab's nearest atom, with z along the outward normal.", "cell_ang": [[10.788, 0.0, 0.0], [-5.394, 9.343, 0.0], [0.0, 0.0, 28.0]], "adsorbate": ["Mo 1.10 -2.20 3.23", "O -0.11 -1.51 2.29", "O 0.67 -1.96 4.83", "Cl 3.06 -1.17 2.83", "Cl 1.21 -4.42 2.83"], "nearest_atoms_of_the_slab": ["H 0.00 0.00 0.00", "H -1.37 -2.37 0.00", "H 1.36 -2.37 0.00", "H 2.69 -0.01 -0.01", "H -0.01 -4.70 0.00", "H 2.70 -4.70 0.00", "H 4.05 -2.36 0.00", "Ru -0.01 -1.58 -1.03", "H -2.70 -0.03 0.01", "H 5.39 -0.03 0.01", "H 1.35 -7.03 0.01", "Ru 1.34 -3.91 -1.03"]}}, "as_the_other_functionals_relaxed_it": {"rev-vdW-DF2": {"lattice_longer_by_percent": 0.5, "distance_from_its_O_to_Ru_ang": 3.44}, "vdW-DF2": {"lattice_longer_by_percent": 3.6, "distance_from_its_O_to_Ru_ang": 3.5}}, "orbital_levels_from_the_vacuum_eV": {"about": "An empty level within 1.2 eV of the vacuum is left out.", "r²SCAN+rVV10": {"free_adsorbate": {"highest_filled": -8.68, "lowest_empty": -4.51}}}, "runs_below": "They are those on the slab with its adsorbate, and any that ran out of memory. The references' had like inputs, and are left out with their warnings. The first steps were stopped after six on purpose, which the DFT code can call a failure.", "run_times": ["relaxations with a learned potential, and not DFT (85 atoms): 11 s on one shared H100.", "search for poses with the learned potential PET-MAD-S 1.6.0 and D3 (85 atoms): 1,149 s on 16 vCPUs (AMD EPYC).", "r²SCAN+rVV10 first steps from several poses in the DFT code, 3 runs (85 atoms): 325 to 757 s each on 8 vCPUs (AMD EPYC).", "r²SCAN+rVV10 relaxation, 3 runs (85 atoms): 94 to 215 s each on 8 vCPUs (AMD EPYC).", "r²SCAN+rVV10 forces at displaced structures, for vibrations, in the DFT code (85 atoms): 2,430 s on 8 vCPUs (AMD EPYC).", "r²SCAN+rVV10 single point (85 atoms): 903 s on 16 vCPUs (AMD EPYC).", "r²SCAN+rVV10 single point, 4 runs (85 atoms): 480 to 543 s each on 8 vCPUs (AMD EPYC).", "rev-vdW-DF2 relaxation (85 atoms): 183 s on 8 vCPUs (AMD EPYC).", "rev-vdW-DF2 single point (85 atoms): 109 s on 8 vCPUs (AMD EPYC).", "vdW-DF2 relaxation (85 atoms): 718 s on 8 vCPUs (AMD EPYC).", "vdW-DF2 single point (85 atoms): 164 s on 8 vCPUs (AMD EPYC)."]}